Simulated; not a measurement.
{"material": "amorphous Ta₇₄Hf₂₆ oxide", "family": "optical oxide films and glasses", "design": {"base": "Ta", "second": "Hf", "second_percent": 26, "third": null, "third_percent": 0, "fourth": null, "fourth_percent": 0}, "nominal_atomic_percent": {"Hf": 7.72, "O": 70.33, "Ta": 21.96}, "method": "One cell of this glass, which learned potentials quenched from the melt and DFT then relaxed. One cell's values scatter about the glass's. Springs kept the hot anions from pairing. So fast a quench leaves more disorder than a real glass has, and the composition may really crystallise or unmix. VASP then calculated the cells in r²SCAN+rVV10 at one k-point, without spin. A cell counts as relaxed if no force is over 0.15 eV/Å. A learned potential proposes how the ions follow a strain or a field, and directions in which it slides are pinned. That can leave one cell's modulus a fifth too high. The moduli are Voigt's averages, an upper bound. Neighbours are counted within 1.32 times the cation's usual distance to its three nearest anions, and their means are over the cations. The mean bond length averages each kind of bond's median. The formation energy is from the elements' crystals and molecules, whose runs had their own cutoff and k-meshes, with no correction. The electrons' responses are plain r²SCAN's. The spectrum is of independent electrons on a finer mesh, with the empty bands raised by HSE06's shift. Tauc's line is fitted where α is 30,000 to 200,000 per cm, and no gap is given where it ends well below the cells' lowest transitions. The index is at 633 nm, from ε∞ in a finite field, with that spectrum's dispersion.", "check_against_measurements": {"summary": "Against measurements on dense films and bulk glasses of oxides and oxynitrides, this method's mean error, and its root-mean-square error in a change, were: density 1% low and 5% (45 cases); Young's modulus 18% low and 21% (29 cases); index 1% high and 3% (34 cases); dielectric constant κ 3% low and 37% (76 cases); Tauc gap 13% low and 23% (31 cases, and 1 with no value). Over amorphous materials of all sorts, they were 1% high and 2% for 50 bond lengths, and 1% high and 13% for 53 coordination numbers. No formation energy or thermal conductivity was compared.", "properties": {"density": {"bar": "met", "least_change_taken_as_resolved": "12%"}, "Young's modulus": {"bar": "missed, with an error in a change of 21% (23% among films), against a bar of 11% and 64% for predicting no change", "least_change_taken_as_resolved": "26%"}, "refractive index": {"bar": "missed, with an error in a change of 4.1% among films, against a bar of 3.5% and 19% for predicting no change", "least_change_taken_as_resolved": "7%"}, "dielectric constant κ": {"bar": "missed, with an error in a change of 37% (45% among films), against a bar of 15% and 90% for predicting no change", "least_change_taken_as_resolved": "57%"}, "Tauc gap": {"bar": "missed, with an error in a change of 23%, against a bar of 9% and 39% for predicting no change", "least_change_taken_as_resolved": "26%"}, "mean bond length": {"bar": "missed, with an error in a change of 2.7% among films, against a bar of 2% and 22% for predicting no change", "least_change_taken_as_resolved": "4%"}, "mean coordination number": {"bar": "missed, with an error in a change of 13% (15% among films), against a bar of 10% and 69% for predicting no change", "least_change_taken_as_resolved": "17%"}}}, "atoms_in_the_cell": {"Hf": 8, "O": 71, "Ta": 22}, "density_g_per_cm3": 8.002, "youngs_modulus_gpa": 108.533, "mean_coordination": 5.933, "mean_bond_length_angstrom": 2.004, "formation_energy_ev_per_atom": -3.194, "static_dielectric_constant": 19.643, "refractive_index": 2.106, "tauc_gap_ev": 4.555, "bulk_modulus_gpa": 73.515, "shear_modulus_gpa": 43.277, "electronic_dielectric_constant": 4.264, "hse06_gap_between_levels_at_gamma_ev": 4.517, "failures": [], "structure_from_the_learned_potential": {"cubic_cell_side_angstrom": 11.104, "positions_angstrom": {"Hf": [[7.983, 3.617, 0.784], [9.325, 7.682, 8.396], [3.776, 8.713, 6.492], [2.225, 1.0, 6.716], [0.044, 8.447, 5.927], [8.75, 6.762, 0.386], [0.118, 3.117, 1.133], [5.358, 0.128, 6.897]], "O": [[9.709, 6.188, 9.683], [0.041, 10.339, 2.607], [6.944, 5.441, 4.822], [7.561, 5.237, 10.605], [0.129, 6.964, 7.36], [2.224, 3.545, 4.273], [10.036, 3.723, 8.31], [2.365, 9.277, 2.863], [0.938, 0.029, 7.96], [3.557, 7.54, 4.768], [5.841, 8.711, 10.124], [0.581, 2.057, 6.017], [2.057, 3.712, 1.535], [5.64, 9.288, 7.512], [6.86, 11.045, 5.445], [6.387, 2.378, 0.672], [1.636, 4.622, 8.315], [6.531, 2.554, 5.48], [3.803, 2.274, 10.826], [5.05, 8.77, 2.721], [9.076, 8.711, 6.463], [6.183, 7.913, 4.946], [1.376, 7.817, 10.073], [4.308, 3.691, 8.498], [10.797, 9.086, 8.522], [3.471, 10.616, 7.475], [10.055, 1.019, 9.352], [11.04, 4.446, 2.872], [6.385, 1.549, 7.94], [7.428, 8.116, 1.233], [4.692, 4.542, 5.828], [4.76, 6.918, 6.895], [10.696, 10.317, 5.272], [2.627, 5.171, 10.631], [4.743, 6.309, 9.591], [4.479, 2.923, 2.491], [1.038, 2.865, 10.409], [5.977, 0.553, 3.092], [8.779, 0.515, 7.03], [9.594, 6.268, 4.127], [9.313, 2.283, 1.679], [1.723, 10.546, 10.229], [8.613, 8.45, 10.209], [10.457, 7.064, 1.489], [6.927, 4.251, 7.755], [8.047, 9.48, 3.971], [1.782, 8.931, 6.724], [9.901, 4.288, 0.316], [9.409, 3.441, 4.666], [0.412, 4.766, 5.642], [0.612, 7.7, 4.254], [3.102, 0.677, 1.936], [9.164, 5.742, 7.316], [4.621, 10.083, 5.205], [4.166, 1.79, 6.524], [7.604, 10.864, 9.664], [5.686, 10.867, 0.598], [8.557, 10.645, 1.123], [7.354, 3.247, 2.957], [0.077, 0.997, 0.605], [7.344, 6.948, 8.413], [4.497, 5.784, 3.279], [8.1, 2.873, 9.734], [3.348, 8.243, 8.685], [8.163, 5.372, 2.009], [2.078, 6.186, 2.673], [2.261, 0.302, 4.775], [0.475, 1.766, 3.091], [8.89, 0.794, 3.883], [2.177, 1.989, 8.546], [3.574, 7.555, 0.857]], "Ta": [[6.146, 9.565, 4.053], [7.135, 9.584, 0.101], [1.524, 9.294, 8.783], [0.242, 3.118, 4.58], [0.767, 1.034, 9.712], [8.39, 4.873, 3.847], [3.397, 7.779, 2.781], [9.851, 0.45, 2.003], [0.035, 5.049, 7.433], [2.806, 3.527, 9.621], [8.238, 1.182, 8.765], [5.664, 7.621, 8.605], [5.473, 3.288, 7.035], [4.844, 1.441, 1.091], [8.443, 4.724, 8.858], [7.157, 1.692, 3.981], [1.773, 0.055, 3.041], [3.19, 4.205, 2.858], [5.184, 6.226, 5.064], [8.866, 10.4, 5.535], [3.053, 6.951, 10.299], [0.116, 6.374, 2.996]]}}, "structure_relaxed_by_dft": {"cubic_cell_side_angstrom": 11.074, "positions_angstrom": {"Hf": [[7.944, 3.624, 0.782], [9.304, 7.671, 8.34], [3.773, 8.682, 6.47], [2.211, 0.997, 6.706], [0.05, 8.448, 5.91], [8.804, 6.701, 0.383], [0.108, 3.153, 1.128], [5.354, 0.115, 6.888]], "O": [[9.715, 6.163, 9.615], [0.04, 10.284, 2.558], [6.921, 5.422, 4.807], [7.546, 5.248, 10.569], [0.11, 6.962, 7.316], [2.216, 3.5, 4.291], [9.976, 3.703, 8.253], [2.379, 9.244, 2.873], [0.932, 0.023, 7.951], [3.55, 7.501, 4.761], [5.83, 8.668, 10.112], [0.556, 2.05, 6.047], [2.056, 3.664, 1.577], [5.637, 9.26, 7.499], [6.839, 11.051, 5.386], [6.349, 2.39, 0.669], [1.636, 4.643, 8.331], [6.481, 2.581, 5.439], [3.781, 2.258, 10.818], [5.056, 8.7, 2.692], [9.042, 8.724, 6.446], [6.171, 7.902, 4.964], [1.351, 7.776, 10.022], [4.28, 3.689, 8.48], [10.77, 9.07, 8.48], [3.463, 10.582, 7.455], [10.021, 1.033, 9.344], [10.972, 4.429, 2.891], [6.354, 1.578, 7.915], [7.464, 8.066, 1.242], [4.619, 4.517, 5.783], [4.761, 6.885, 6.879], [10.682, 10.31, 5.226], [2.616, 5.133, 10.673], [4.712, 6.262, 9.56], [4.491, 2.88, 2.532], [1.009, 2.889, 10.378], [5.927, 0.563, 3.031], [8.738, 0.546, 6.995], [9.571, 6.285, 4.151], [9.293, 2.281, 1.578], [1.75, 10.516, 10.211], [8.613, 8.417, 10.169], [10.481, 7.08, 1.501], [6.883, 4.264, 7.7], [8.034, 9.457, 3.953], [1.787, 8.918, 6.696], [9.877, 4.395, 0.36], [9.376, 3.422, 4.691], [0.428, 4.771, 5.631], [0.652, 7.696, 4.252], [3.102, 0.659, 1.933], [9.132, 5.741, 7.259], [4.621, 10.06, 5.191], [4.146, 1.772, 6.506], [7.579, 10.837, 9.611], [5.69, 10.818, 0.583], [8.532, 10.629, 1.107], [7.384, 3.24, 2.93], [0.132, 1.004, 0.616], [7.332, 6.897, 8.414], [4.501, 5.776, 3.242], [8.066, 2.894, 9.723], [3.337, 8.209, 8.645], [8.134, 5.387, 2.009], [2.074, 6.137, 2.691], [2.243, 0.289, 4.767], [0.435, 1.747, 3.104], [8.853, 0.806, 3.834], [2.165, 1.985, 8.538], [3.538, 7.54, 0.842]], "Ta": [[6.127, 9.521, 4.028], [7.166, 9.516, 0.094], [1.54, 9.276, 8.756], [0.239, 3.104, 4.591], [0.768, 1.033, 9.712], [8.387, 4.867, 3.844], [3.392, 7.724, 2.764], [9.83, 0.456, 2.005], [0.038, 5.041, 7.431], [2.803, 3.498, 9.648], [8.214, 1.203, 8.736], [5.644, 7.581, 8.594], [5.422, 3.274, 7.016], [4.854, 1.386, 1.116], [8.389, 4.737, 8.808], [7.102, 1.69, 3.957], [1.759, 0.038, 3.027], [3.206, 4.168, 2.888], [5.164, 6.195, 5.053], [8.849, 10.401, 5.5], [3.019, 6.902, 10.265], [0.12, 6.364, 3.02]]}}, "run_times": ["melt and quench on the learned potential PET-MAD-S 1.6 (with VASP's single points, to correct its pressure), 6 runs (98 to 101 atoms): 5,950 to 6,920 s each on 4 vCPUs (AMD EPYC).", "r²SCAN+rVV10 relaxation in VASP, 6 runs (98 to 101 atoms): 544 to 2,208 s each on 16 vCPUs (AMD EPYC, Intel Xeon).", "r²SCAN response to a field in VASP, 4 runs (98 to 101 atoms): 1,351 to 2,554 s each on 16 vCPUs (AMD EPYC, Intel Xeon).", "r²SCAN+rVV10 force constants in VASP, 4 runs (98 to 101 atoms): 688 to 863 s each on 16 vCPUs (AMD EPYC).", "r²SCAN+rVV10 elastic constants in VASP, 6 runs (98 to 101 atoms): 892 to 2,229 s each on 16 vCPUs (AMD EPYC, Intel Xeon).", "HSE06 levels in VASP, 4 runs (98 to 101 atoms): 220 to 364 s each on 16 vCPUs (AMD EPYC, Intel Xeon).", "r²SCAN optical spectrum in VASP, 4 runs (98 to 101 atoms): 590 to 895 s each on 16 vCPUs (AMD EPYC)."]}